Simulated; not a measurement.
{"formula": "Rb3Dy2HoO6", "space_group": "C2/m", "property": "Bader charges", "method": {"name": "r²SCAN, with Bader's analysis of the density", "program": "our DFT code", "known_error": "In our tests on ten compounds of lanthanides with 4f in the core, our DFT code's charge on the lanthanide was 0.03 to 0.08 e higher than VASP's, and no other element's differed by more."}, "notes": ["A Bader charge is not an oxidation state: in a salt it's usually smaller, and in an alloy it also counts how the atoms share the space.", "Our own script averages the atoms' charges, and gives any maximum of the density on a bond between two like atoms of a non-metal or metalloid to those atoms.", "The remaining notes are on the crystal's structure and ground state.", "Dy and Ho are calculated as trivalent, with their 4f electrons held in the core, so those moments and levels are left out. Their PAW files are pslibrary's, regenerated with an added f projector that was set by agreement with VASP.", "The gap in r²SCAN is usually too narrow, but the 4f levels that are left out, above all Pr's and Tb's, can really lie inside a wide gap, and make the real one narrower still."], "values": {"mean_charges_e": {"Rb": 0.81, "Dy": 2.12, "Ho": 2.13, "O": -1.46}, "mean_basin_volumes_Å3": {"Rb": 22.8, "Dy": 13.9, "Ho": 13.5, "O": 15.7}}, "structure": {"cell": {"a": 6.011, "b": 10.411, "c": 6.807, "beta": 107.12}, "sites": [["Rb", "2a", 0, 0, 0], ["Rb", "4g", 0, 0.3334, 0], ["Dy", "4h", 0, 0.1667, 0.5], ["Ho", "2d", 0, 0.5, 0.5], ["O", "4i", 0.2267, 0, 0.6755], ["O", "8j", 0.2244, 0.3341, 0.6755]], "relaxed_in": "r²SCAN", "starting_structure": "a calculated one from the Alexandria database"}, "ground_state": {"method": "r²SCAN", "program": "our DFT code", "energy_above_hull_meV_per_atom": 2, "magnetic_order_without_4f_moments": "none"}, "run_times": {"this_property": ["Our DFT code, r²SCAN single point with Bader charges (12 atoms, 180 k-points): 21 s on 4 vCPUs (Intel Xeon)."]}}